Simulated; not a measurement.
{"formula": "Be4Si2O7(OH)2", "space_group": "Cmc2_1", "property": "the elastic constants, and the bulk, shear and Young's moduli", "method": {"name": "small strains, starting from the crystal as relaxed in r²SCAN+rVV10", "program": "our DFT code", "run_in": "r²SCAN+rVV10", "as_run": ["Our DFT code strained the relaxed crystal, in r²SCAN+rVV10."], "by_quantity": ["bulk modulus: r²SCAN+rVV10, Hill's mean"], "in_general": "The cell is strained slightly along each independent direction, its atoms are relaxed, and the elastic constants are read from the stresses, in the ground state's own method and magnetic order. The moduli are Hill's means for a dense polycrystal at 0 K. They say how a perfect crystal gives at first, and nothing of when it yields or breaks. Our DFT code, VASP or ABINIT gives the forces and stresses, and our own scripts fit the constants to them. Outside our DFT code they also relax the atoms, and they correct VASP's stress for its cutoff."}, "notes": ["Our DFT code strained the relaxed crystal, in r²SCAN+rVV10."], "structure": {"cell": {"a": 8.665, "b": 15.103, "c": 4.548}, "sites": [["Be", "8b", 0.1712, 0.0536, 0], ["Be", "8b", 0.1728, 0.2791, 0.4952], ["H", "4a", 0, 0.1362, 0.7877], ["H", "4a", 0, 0.1975, 0.2754], ["Si", "8b", 0.1743, 0.3865, 0.9967], ["O", "4a", 0, 0.0921, 0.9424], ["O", "4a", 0, 0.2411, 0.4323], ["O", "4a", 0, 0.4188, 0.9305], ["O", "8b", 0.2039, 0.29, 0.8464], ["O", "8b", 0.2054, 0.0432, 0.3512], ["O", "8b", 0.2069, 0.3762, 0.347]], "relaxed_in": "r²SCAN+rVV10", "starting_structure": "a measured one from the Crystallography Open Database"}, "values": {"bulk_modulus_in_GPa": 75, "shear_modulus_in_GPa": 80, "Young's_modulus_in_GPa": 177}, "notes_on_the_results": {"notes": ["Elastic constants in GPa (atoms relaxed under strains of about 1%, x along a and y in the plane of a and b): C₁₁ = 220, C₁₂ = 5.3, C₁₃ = 24.3, C₂₂ = 147, C₂₃ = 13.4, C₃₃ = 242, C₄₄ = 97.6, C₅₅ = 60.0, C₆₆ = 64.8.", "A polycrystal, by Hill's mean: bulk modulus 75.0 GPa, shear modulus 79.9 GPa, Young's modulus 177 GPa, Poisson's ratio 0.11."]}, "run_times": {"this_calculation": ["Our DFT code, r²SCAN+rVV10 relaxation in a fixed cell for the elastic constants, 7 runs (34 atoms, 64 k-points, 5 steps): 15 to 21 s each on 16 vCPUs (AMD EPYC), summing to 2.0 min."]}}